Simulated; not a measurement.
{"property": "XPS core-level shifts at a defect", "host": "α-Al₂O₃", "formula": "Al2O3", "space_group": "R-3c", "defect": "C on a site of Al next to La on a site of Al", "symbol": "C_Al–La_Al(+1)", "charge": 1, "series": ["Core-level shifts of C in α-Al₂O₃", "Core-level shifts of the host's atoms around a guest on a site of Al next to La on a site of Al in α-Al₂O₃"], "method": "Every value is calculated by DFT, and not measured, in the plane-wave PAW program VASP 6.6.1. The cell has 190 sites, on a lattice from r²SCAN in our DFT code, with one mean-value k-point, a cutoff of 410 eV and the PAW files Al_GW, C, La and O. The start is the lowest state of this charge in an earlier search of many sites, shapes and spins, in r²SCAN and HSE06. Its relaxation is in the meta-GGA r²SCAN, as a closed shell. That state's bonds, charges and core levels are used to choose at most three atoms, within 5.5 Å of the defect. On that structure, r²SCAN, the screened hybrid HSE06 and the GGA PBEsol give each one's binding energy as the difference of two total energies (ΔSCF), without and with a whole core hole. Its electron leaves the cell, the valence electrons relax, and the atoms and the other core electrons are held. The hole has no spin, and there is no spin–orbit coupling. Such an energy holds a constant of the PAW file, so only its shift is given, from a reference in the same supercell. Our own code aligns each cell with the perfect one by its far atoms' core levels, and takes out the potential of a charged defect's images, as Kumagai and Oba's point charges (Phys. Rev. B 89, 195205) in the crystal's calculated static permittivity. Bader charges are from critic2, with the smooth valence density summed in the whole density's basins, so they can differ from all-electron ones. The warm-ups start from neutral atoms' density, which in a charged cell draws a harmless warning from VASP's mixer (BRMIX).", "definitions": "A positive shift is to a higher binding energy. It's that between two peaks of one sample, with one Fermi level, in the limit of few defects. A defect that moves the Fermi level also moves all the peaks together, which isn't counted. A charged defect's own potential is counted, with no screening by free carriers or by a nearby defect of the other sign. The initial-state part is from the Kohn–Sham core level in the ground state, and the screening part is the rest, which is negative where the electrons screen the hole better than at the reference. The final state is the one that an SCF with a closed shell reached, and there are no satellites, widths or intensities. Few atoms lie beside a dilute defect, so a shift doesn't show that its peak could be seen. A small v is a vacancy.", "lab_check": "This method missed its lab check, whose mark was a mean miss of 25%. On 36 shifts of a host's atom with one or two known bonds changed, r²SCAN's mean miss was 0.63 eV, or 56% of the measured shifts' mean size (59% in HSE06 and 52% in PBEsol). Of the 34 that were measured at 0.3 eV or more, it gave 33 the right sign and 1 almost no shift, but it gave the smaller shift of Si–H in silicon the wrong sign. All are lines of O, C, Si, Ge or As, so no metal's line was checked, and none was measured at a lone defect in a bulk crystal. They are of the same bond at a surface, at an interface or in a film, where its strain, screening and charge differ. Our shift was too large in 13 of the 14 where our defect was charged (mostly O–H), and too small in 15 of the 22 where it was neutral. On 6 shifts between two forms of a guest, mostly in heavily doped or implanted samples, r²SCAN's mean miss was 2.55 eV (89%), with every sign right. Most of that miss is from two shifts in SiO₂ between forms of opposite charge, which it made about 2.5 times too large.", "known_error": "In our tests in r²SCAN, a cell about twice as large moved 35 shifts at 16 charged defects by a mean 0.02 eV (1.5% of their mean size) and at most 0.08, and 12 shifts at 6 neutral ones by a mean 0.04 eV (6%) and at most 0.15, at a deep defect in silicon. A cutoff of 600 eV with harder PAW files for the light elements moved 20 shifts by a mean 0.01 eV (0.7%). Like atoms' core levels in the perfect cells differ by up to 0.04 eV, and mostly by under 0.01, so a shift of under 0.1 eV means little. Searching 61 defects again, with three times the random moves, found a lower state at 7 of their 183 stable charges (4%).", "notes": ["La's own line isn't given, as charge that falls into its 4f shell splits that line.", "In our tests on a few gas molecules, the frozen core of this PAW file for Al put two Al 2p shifts a mean 0.15 eV (12%) off all-electron ΔSCF's in PySCF."], "lines": [{"line": "C 1s", "atom": "C1", "which": "the defect's own C", "neighbours_in_r²SCAN": "3 O at 1.29 to 1.30 Å and 1 La at 3.26 Å", "Bader_charge_in_r²SCAN_e": 2.32, "against": "the line of C_Al(+1) in the same crystal", "note": "With the hole the lowest empty level lies only 0.10 eV in r²SCAN and 0.08 eV in PBEsol above the highest filled one, at this k-point, and the far atoms feel only part of the charge that they do of a hole in the perfect crystal (65% in r²SCAN and 63% in PBEsol). So some charge may have fallen towards that hole, or another final state may lie close by, and this shift is less sure. With the hole in the reference the lowest empty level lies only 0.16 eV in r²SCAN and 0.14 eV in PBEsol above the highest filled one, at this k-point. So some charge may have fallen towards that hole, or another final state may lie close by, and this shift is less sure.", "shift_eV": {"r²SCAN": -0.13, "HSE06": -0.06, "PBEsol": -0.13}, "agreement_between_methods": "The three methods don't settle the sign, as at least one is within 0.1 eV of zero. They span 0.07 eV, or 66% of their mean size.", "parts_in_r²SCAN_eV": {"initial_state": -0.02, "screening": -0.11}, "alignment_and_images_included_in_r²SCAN_eV": 0.13, "reference_sites_in_r²SCAN": [{"neighbours": "3 O at 1.30 Å", "Bader_charge_e": 2.31}]}, {"line": "O 1s", "atom": "O3", "which": "the O whose bonds the defect changes most, or one of several such, which is on or near a site of its own, 1.3 Å from the nearest part of the defect", "neighbours_in_r²SCAN": "1 C at 1.29 Å, 1 Al at 2.02 Å and 1 La at 2.58 Å", "Bader_charge_in_r²SCAN_e": -1.36, "against": "the line of O in the perfect crystal", "shift_eV": {"r²SCAN": 2.83, "HSE06": 2.86, "PBEsol": 2.68}, "agreement_between_methods": "The three methods agree on the sign. They span 0.18 eV, or 6% of their mean size.", "parts_in_r²SCAN_eV": {"initial_state": 2.91, "screening": -0.08}, "alignment_and_images_included_in_r²SCAN_eV": 0.43, "reference_sites_in_r²SCAN": [{"neighbours": "4 Al at 1.86 to 1.97 Å", "Bader_charge_e": -1.67}]}, {"line": "Al 2p", "atom": "Al19", "which": "the Al whose bonds the defect changes most, or one of several such, which is on or near a site of its own, 3.1 Å from the nearest part of the defect", "neighbours_in_r²SCAN": "6 O at 1.79 to 2.25 Å", "Bader_charge_in_r²SCAN_e": 2.5, "against": "the line of Al in the perfect crystal", "shift_eV": {"r²SCAN": 0.64, "HSE06": 0.64, "PBEsol": 0.62}, "agreement_between_methods": "The three methods agree on the sign. They span 0.02 eV, or 3% of their mean size.", "parts_in_r²SCAN_eV": {"initial_state": 0.62, "screening": 0.02}, "alignment_and_images_included_in_r²SCAN_eV": 0.4, "reference_sites_in_r²SCAN": [{"neighbours": "6 O at 1.86 to 1.97 Å", "Bader_charge_e": 2.51}]}], "structure_in_r²SCAN": {"shape": "One C lies 0.93 Å from a 6-fold site of Al, with 3 O at 1.29 to 1.30 Å. One La lies 0.53 Å from a 6-fold site of Al, with 10 O at 2.07 to 3.03 Å. Those two atoms are 3.26 Å apart.", "largest_force_eV_per_Å": 0.03, "triplet_above_the_closed_shell_at_this_structure_and_k_point_eV": 4.43, "nearest_and_most_shifted_atoms": {"columns": "atom, x, y and z (Å from the defect's middle), Bader charge (e), and initial-state shift (eV; Al 2p, C 1s and O 1s) from its own site in the perfect crystal, or for one of the defect's own atoms from its reference", "rows": ["C1 0.009 -1.317 0.960 +2.32 -0.02", "La2 -0.008 1.317 -0.960 +2.07 –", "O3 0.647 -0.199 1.017 -1.36 +2.91", "O4 -1.293 -1.325 1.001 -1.38 +2.93", "O5 0.676 -2.438 0.940 -1.39 +2.99", "O6 -1.034 -0.427 -1.371 -1.50 -1.23", "O7 2.114 1.561 -1.306 -1.59 -0.23", "O8 -1.092 3.182 -1.305 -1.59 -0.22", "O9 -1.491 1.532 1.004 -1.62 +0.09", "O10 0.827 2.706 0.987 -1.63 +0.09", "O11 -0.732 -2.758 3.085 -1.67 +0.52", "O12 1.696 -1.201 3.089 -1.67 +0.54", "O13 -0.886 0.141 3.099 -1.67 +0.46", "O14 1.544 -1.253 -1.390 -1.64 -0.53", "O15 0.925 0.129 -3.378 -1.66 +0.14", "Al16 -0.049 -4.073 1.779 +2.51 +0.69", "O17 -0.758 -2.766 -1.408 -1.63 -1.10", "Al18 2.488 0.066 1.800 +2.51 +0.80", "Al19 2.476 -2.651 2.268 +2.50 +0.62"]}, "references": {"C_Al(+1)": "One C lies 0.86 Å from a 6-fold site of Al, with 3 O at 1.30 Å."}, "primitive_cell_Å": ["-4.7596 0.0000 0.0000", "2.3798 -4.1219 0.0000", "-2.3798 1.3740 4.3321"], "supercell_matrix": [[-2, -3, -1], [0, 2, -1], [3, 0, -1]], "nearest_image_Å": 12.7}, "run_times": ["r²SCAN relaxation in VASP, with core levels and a triplet's single point, 2 runs (190 atoms): 694 to 1,065 s each on 16 vCPUs (AMD EPYC).", "r²SCAN relaxation of the perfect cell in VASP, with core levels and Bader charges (190 atoms): 284 s on 16 vCPUs (AMD EPYC).", "r²SCAN single point in VASP, and its Bader charges in critic2, 3 runs (190 atoms): 199 to 226 s each on 16 vCPUs (AMD EPYC).", "r²SCAN single points without a core hole and with each, in VASP, from a semilocal warm-up, 4 runs (190 atoms): 305 to 1,987 s each on 16 vCPUs (AMD EPYC, Intel Xeon).", "HSE06 single point without a core hole, in VASP, from a semilocal warm-up, 3 runs (190 atoms): 979 to 1,432 s each on 16 vCPUs (AMD EPYC, Intel Xeon).", "HSE06 single point with a core hole, in VASP, from a semilocal warm-up, 6 runs (190 atoms): 1,090 to 2,456 s each on 16 vCPUs (AMD EPYC, Intel Xeon).", "PBEsol single points without a core hole and with each, in VASP, from a semilocal warm-up, 4 runs (190 atoms): 150 to 686 s each on 16 vCPUs (AMD EPYC).", "PBEsol single point without a core hole, in VASP, from a semilocal warm-up (190 atoms): 63 s on 16 vCPUs (Intel Xeon)."]}